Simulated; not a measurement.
{"formula": "RaSrMn2O6", "space_group": "P6_3/mmc", "property": "band gap", "method": {"name": "HSE06, without phonons or spin–orbit coupling, but for the values that name the coupling", "program": "dft", "known_error": "In our tests on 44 magnetic insulators of 3d metals, HSE06 missed the measured gap, mostly an edge of absorption, by 0.7 eV on average, and was usually too wide."}, "notes": ["Excitations within a partly filled d shell can absorb light far below this gap.", "That is with the moments along c, and is only an estimate, since a magnet's band edges may be other states in the two methods.", "The remaining notes are on the crystal's structure and ground state.", "Nearly all the compounds of Ra from which the hull is built are copies of like elements' compounds, so a missing competing phase is likelier than usual.", "r²SCAN+U can choose the wrong magnetic order, or give one to a crystal that really has none."], "structure": {"cell": {"a": 5.64, "c": 9.128}, "sites": [["Ra", "2a", 0, 0, 0], ["Sr", "2c", "1/3", "2/3", 0.25], ["Mn", "4f", "1/3", "2/3", 0.6113], ["O", "6g", 0.5, 0, 0], ["O", "6h", 0.812, 0.624, 0.25]], "relaxed_in": "r²SCAN+U (U = 1.7 eV on Mn)", "starting_structure": "a guess, made by putting other elements into another crystal's structure, with its cell estimated from like compounds, by learned potentials and a fit to DFT's volumes"}, "values": {"band_gap_eV": 3.48, "gap_type": "direct", "valence_top_at": "Γ", "conduction_bottom_at": "Γ", "least_direct_gap_eV": 3.48, "band_gap_with_spin_orbit_eV": 3.4, "sizes_of_the_largest_moments_within_atomic_spheres_μB": {"Mn": 2.61}}, "ground_state": {"method": "r²SCAN+U", "program": "dft", "energy_above_hull_meV_per_atom": 31, "band_gap_eV": 2.3, "band_gap_with_spin_orbit_eV": 2.22, "magnetic_order": "antiferromagnetic"}, "notes_on_the_results": {"notes": ["The gap with spin–orbit coupling is HSE06's, less the 0.08 eV that the coupling takes from the gap in r²SCAN+U on this structure."]}, "run_times": {"this_property": ["HSE06 single point with band energies (20 atoms, 32 k-points, bands at 2 k-points, spin-polarised): 57 s on 32 vCPUs (Intel Xeon)."]}}